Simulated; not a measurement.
{"material": "Rh₂Si on CdSe(0001)", "family": "semiconductors under one contact", "design": {"semiconductor": "CdSe", "face": "(0001)", "contact": "Rh2Si"}, "name": "Rh₂Si on CdSe(0001)", "semiconductor": "CdSe", "semiconductor_face": "(0001)", "contact": "Rh2Si", "contact_structure": "Co₂Si type", "contact_space_group": "Pnma", "spin": "none, so any magnetic order is left out", "terminating_element": null, "segregated_element": null, "method": "Periodic cells of alternating semiconductor and contact, each with two interfaces and its own orientation of the contact, which takes the strain. The learned potential PET-MAD chose each cell's endings and arrangement. Our DFT code then relaxed all but the semiconductor's middle in r²SCAN (PAW, 480 eV). A barrier joins r²SCAN's Fermi level to the bulk's HSE06 band edges through the electrostatic potential in that middle, with spin–orbit coupling in the valence edge. It is the named face's, and the interface energy is the mean of that face's and the opposite one's. The interface energy is against the bulk semiconductor and the strained contact, whose strain energy is the learned potential's, at the chemical potentials given, and against the pure element for any added atoms. A relaxation has settled once its forces are under 0.12 eV/Å and the next step promises under 0.03 eV, or once they are under 0.35 eV/Å and two steps have gained under 0.03 eV.", "check_against_measurements": {"summary": "The calculated electron barriers were compared with 84 published values, for cleanly laid metals and a few silicides on 16 semiconductors, and their difference between two semiconductors under one contact was 0.42 eV off (root mean square), or 0.38 eV without two partly finished cases. Diamond, SiC, GaN and ZnO were then set aside, as their barriers had been 0.6 to 1.2 eV off in separate checks of changing the contact, and on the other eleven it was 0.30 eV off, against 0.58 eV for predicting none, with barriers that were 0.16 eV too low on average, and nearly 0.4 eV on ZnS, ZnTe and CdTe. The difference between two contacts on one III–V crystal was worse than predicting none, and so was that between two nitrides or other such compounds on Si or Ge. On Ge, counting a later comparison, six of the seven contacts that were calculated under 0.35 eV measure 0.49 to 0.60. The ordered alloys, InAs, GaSb, AlSb, AlP, BP, BAs, BeTe, CdSe, the polar faces of CdS, compound contacts on any of these but Si and Ge, hole barriers, interface energies and the effect of changing the face are unchecked.", "properties": {"electron barrier": {"bar": "missed, with an error in a change of 0.42 eV, against a bar of 0.40 and 1.50 for predicting no change, once two partly finished cases are counted", "least_change_taken_as_resolved": "0.45 eV"}}, "failed": {"a barrier's change between two contacts on one III–V crystal": "an error in a change of 0.22 eV, against a bar of 0.40 and 0.17 for predicting no change", "a barrier's change between two nitrides or other such compounds on Si or Ge": "an error in a change of 0.36 eV, against a bar of 0.40 and 0.26 for predicting no change"}}, "notes": ["on this polar face the barrier is rough, as the potential's slope in the semiconductor's middle is followed in a straight line to the face", "every interface is clean and at 0 K; the search lets the outer 3 to 4 Å of each crystal mix, which for a reactive metal can take up most or all of the contact, as that may be only 11 Å thick", "the search is short and can miss the lowest arrangement, and the barriers have no image lowering or band bending", "the k-mesh is shifted to leave out the zone's centre, so states at a band's very edge aren't sampled; a negative barrier means that the Fermi level lies in the band, and its size is rough", "VASP supplied the band edges' small steps from the k-mesh to the true extrema, and the spin–orbit shift", "the search could add or remove outer atoms, so the element that meets the contact needn't be the one that usually ends this face"], "caution": "Some of these results are doubtful; see the notes after them.", "electron_barrier_eV": -0.2, "hole_barrier_eV": 1.62, "hse06_band_gap_eV": 1.41, "interface_energy_J_per_m2": 1.14, "values_are": "means over the cells", "cells_without_a_result": 0, "barrier_standard_error_eV": 0.1, "barrier_standard_error_is": "from the 0.14 eV by which such a contact's cells usually scatter", "chemical_potentials_against_the_elements_eV": {"Cd": -0.76, "Se": -0.76, "Rh": -0.56, "Si": -1.12}, "cells": [{"contact_face": "(001)", "contact_strains_percent": [-0.4, -4.0], "area_angstrom2": 81.8, "formula": "Cd35Rh52Se39Si27", "electron_barrier_eV": -0.28, "hole_barrier_eV": 1.7, "interface_energy_J_per_m2": 1.18, "rough_electron_barrier_at_the_opposite_face_eV": 0.11, "k_mesh": [4, 4, 1], "largest_force_eV_per_angstrom": 0.083, "relaxation_settled": true, "thickest_mixed_layer_angstrom": 0.0, "contact_atoms": 79, "contact_atoms_over_3.6_angstrom_from_the_semiconductors": 51, "structure_from_the_learned_potential": {"lattice_angstrom": [[0.0, 7.528, 0.0], [-10.865, -3.764, 0.0], [2.238, 1.324, 38.847]], "species": ["Rh", "Rh", "Rh", "Rh", "Rh", "Rh", "Rh", "Rh", "Si", "Si", "Si", "Si", "Rh", "Rh", "Rh", "Rh", "Rh", "Rh", "Si", "Si", "Si", "Rh", "Rh", "Se", "Se", "Se", "Cd", "Se", "Cd", "Cd", "Cd", "Cd", "Se", "Se", "Se", "Se", "Se", "Cd", "Cd", "Cd", "Cd", "Cd", "Se", "Se", "Se", "Se", "Se", "Cd", "Cd", "Cd", "Cd", "Cd", "Se", "Se", "Se", "Se", "Se", "Cd", "Cd", "Cd", "Cd", "Cd", "Se", "Se", "Se", "Se", "Se", "Cd", "Cd", "Cd", "Cd", "Cd", "Se", "Se", "Se", "Se", "Se", "Cd", "Cd", "Cd", "Cd", "Cd", "Se", "Se", "Se", "Se", "Se", "Cd", "Cd", "Cd", "Cd", "Cd", "Se", "Se", "Se", "Se", "Se", "Rh", "Rh", "Rh", "Rh", "Rh", "Si", "Si", "Si", "Si", "Rh", "Rh", "Rh", "Rh", "Rh", "Rh", "Rh", "Si", "Si", "Si", "Si", "Rh", "Rh", "Rh", "Rh", "Rh", "Rh", "Rh", "Rh", "Si", "Si", "Si", "Si", "Rh", "Rh", "Rh", "Rh", "Rh", "Rh", "Rh", "Rh", "Si", "Si", "Si", "Si", "Rh", "Rh", "Rh", "Rh", "Rh", "Rh", "Rh", "Rh", "Si", "Si", "Si", "Si"], "cartesian_positions_angstrom": [[-6.326, -1.327, -17.09], [-0.907, 6.191, -17.005], [-0.908, 2.463, -16.953], [-6.357, 2.471, -16.97], [-3.657, 6.211, -16.394], [-3.591, 2.441, -16.337], [-9.124, -1.282, -16.08], [-9.124, 2.438, -16.104], [-5.006, 4.321, -15.731], [-4.931, 0.581, -15.636], [-10.544, 0.584, -15.514], [-10.468, -3.182, -15.481], [-1.967, 0.492, -15.287], [-7.233, 0.525, -15.264], [-7.331, 4.394, -15.24], [-2.03, 4.39, -15.219], [-5.461, 2.527, -14.28], [-5.332, -1.381, -14.211], [-2.682, 2.378, -14.147], [-7.808, 2.436, -14.121], [-2.941, 6.248, -14.108], [-0.316, 2.472, -14.045], [-0.198, 6.238, -14.059], [-7.844, -1.265, -13.804], [-9.15, 2.398, -12.294], [-4.012, 2.191, -12.202], [-5.817, 4.356, -12.143], [-1.852, 6.217, -12.059], [-0.04, 0.824, -11.903], [-9.587, -0.272, -11.905], [-1.578, 3.52, -11.75], [-4.743, -0.434, -11.777], [-6.495, 3.783, -9.551], [-8.659, -0.025, -9.387], [-10.829, -3.68, -9.288], [-4.401, -0.045, -9.199], [-2.125, 3.745, -9.167], [-10.775, -1.218, -8.341], [-6.562, -1.364, -8.39], [-8.661, 2.518, -8.477], [-2.13, 6.31, -8.419], [-4.396, 2.536, -8.433], [-10.865, -1.255, -5.757], [-6.519, -1.255, -5.757], [-8.692, 2.509, -5.757], [-2.173, 6.273, -5.757], [-4.346, 2.509, -5.757], [-8.692, 0.0, -4.877], [-4.346, 0.0, -4.877], [-6.519, 3.764, -4.877], [0.0, 0.0, -4.877], [-2.173, 3.764, -4.877], [-8.692, 0.0, -2.212], [-4.346, 0.0, -2.212], [-6.519, 3.764, -2.212], [0.0, 0.0, -2.212], [-2.173, 3.764, -2.212], [-10.865, -1.255, -1.332], [-6.519, -1.255, -1.332], [-8.692, 2.509, -1.332], [-2.173, 6.273, -1.332], [-4.346, 2.509, -1.332], [-10.865, -1.255, 1.332], [-6.519, -1.255, 1.332], [-8.692, 2.509, 1.332], [-2.173, 6.273, 1.332], [-4.346, 2.509, 1.332], [-8.692, 0.0, 2.212], [-4.346, 0.0, 2.212], [-6.519, 3.764, 2.212], [0.0, 0.0, 2.212], [-2.173, 3.764, 2.212], [-8.692, 0.0, 4.877], [-4.346, 0.0, 4.877], [-6.519, 3.764, 4.877], [0.0, 0.0, 4.877], [-2.173, 3.764, 4.877], [-10.865, -1.255, 5.757], [-6.519, -1.255, 5.757], [-8.692, 2.509, 5.757], [-2.173, 6.273, 5.757], [-4.346, 2.509, 5.757], [-10.898, -1.286, 8.434], [-6.481, -1.189, 8.477], [-8.754, 2.51, 8.435], [-2.154, 6.306, 8.451], [-4.394, 2.425, 8.434], [-2.226, 3.766, 9.092], [-6.541, 3.783, 9.086], [-8.749, -0.006, 9.227], [-10.879, 3.76, 9.419], [-4.318, -0.031, 9.504], [-2.583, 3.786, 11.755], [-6.801, 3.762, 11.791], [-9.995, -2.916, 11.913], [-8.442, 0.118, 11.901], [-3.14, 0.024, 11.945], [-4.691, 3.812, 12.94], [-7.879, -1.936, 13.062], [-7.715, 1.968, 13.17], [-2.392, 5.633, 13.261], [-2.478, 1.951, 13.311], [-0.212, 1.963, 13.702], [-0.188, 5.634, 13.791], [-5.63, -1.809, 13.798], [-5.518, 1.859, 13.816], [-9.602, 0.045, 14.085], [-4.171, -0.009, 14.197], [-9.619, 3.697, 14.173], [-6.846, -0.017, 14.931], [-6.761, 3.799, 14.963], [-1.39, 0.026, 15.021], [-1.381, 3.783, 15.064], [-8.166, -1.878, 15.624], [-8.154, 1.904, 15.634], [-2.76, 5.656, 15.688], [-2.776, 1.904, 15.713], [-10.499, -1.866, 16.014], [-5.126, 5.697, 16.086], [-5.153, 1.847, 16.096], [-10.514, 1.897, 16.076], [-8.725, 3.777, 16.986], [-3.349, 0.01, 17.05], [-8.714, 0.013, 17.024], [-3.378, 3.779, 17.031], [-0.273, 0.026, 17.34], [-5.764, 0.001, 17.416], [-0.248, 3.763, 17.357], [-5.746, 3.777, 17.371], [-7.083, -1.893, 18.073], [-1.641, 1.904, 18.0], [-7.086, 1.914, 18.08], [-1.643, 5.648, 18.006], [-9.755, -1.883, 18.796], [-4.382, 1.895, 18.831], [-9.753, 1.902, 18.81], [-4.379, 5.654, 18.83], [-8.423, 3.775, 19.518], [-2.997, 0.013, 19.458], [-8.452, 0.007, 19.512], [-2.994, 3.771, 19.424], [-0.61, 0.011, 19.778], [-6.088, 0.007, 19.835], [-0.579, 3.77, 19.782], [-6.059, 3.775, 19.852], [-7.846, -1.864, 20.897], [-2.397, 1.922, 20.775], [-7.828, 1.879, 20.882], [-2.376, 5.627, 20.751], [0.022, 1.891, 21.105], [-5.466, 1.889, 21.182], [0.019, 5.653, 21.12], [-5.489, -1.868, 21.186]]}, "structure_relaxed_in_r2scan": {"lattice_angstrom": [[0.0, 7.528, 0.0], [-10.865, -3.764, 0.0], [2.242, 1.326, 38.84]], "species": ["Rh", "Rh", "Rh", "Rh", "Rh", "Rh", "Rh", "Rh", "Si", "Si", "Si", "Si", "Rh", "Rh", "Rh", "Rh", "Rh", "Rh", "Si", "Si", "Si", "Rh", "Rh", "Se", "Se", "Se", "Cd", "Se", "Cd", "Cd", "Cd", "Cd", "Se", "Se", "Se", "Se", "Se", "Cd", "Cd", "Cd", "Cd", "Cd", "Se", "Se", "Se", "Se", "Se", "Cd", "Cd", "Cd", "Cd", "Cd", "Se", "Se", "Se", "Se", "Se", "Cd", "Cd", "Cd", "Cd", "Cd", "Se", "Se", "Se", "Se", "Se", "Cd", "Cd", "Cd", "Cd", "Cd", "Se", "Se", "Se", "Se", "Se", "Cd", "Cd", "Cd", "Cd", "Cd", "Se", "Se", "Se", "Se", "Se", "Cd", "Cd", "Cd", "Cd", "Cd", "Se", "Se", "Se", "Se", "Se", "Rh", "Rh", "Rh", "Rh", "Rh", "Si", "Si", "Si", "Si", "Rh", "Rh", "Rh", "Rh", "Rh", "Rh", "Rh", "Si", "Si", "Si", "Si", "Rh", "Rh", "Rh", "Rh", "Rh", "Rh", "Rh", "Rh", "Si", "Si", "Si", "Si", "Rh", "Rh", "Rh", "Rh", "Rh", "Rh", "Rh", "Rh", "Si", "Si", "Si", "Si", "Rh", "Rh", "Rh", "Rh", "Rh", "Rh", "Rh", "Rh", "Si", "Si", "Si", "Si"], "cartesian_positions_angstrom": [[-6.344, -1.325, -17.053], [-0.917, 6.196, -17.028], [-0.912, 2.461, -16.934], [-6.366, 2.462, -16.946], [-3.661, 6.213, -16.39], [-3.596, 2.438, -16.33], [-9.094, -1.298, -16.076], [-9.127, 2.442, -16.085], [-5.002, 4.318, -15.694], [-4.96, 0.588, -15.62], [-10.522, 0.574, -15.483], [-10.476, -3.172, -15.465], [-1.987, 0.486, -15.289], [-7.273, 0.526, -15.235], [-7.352, 4.377, -15.233], [-2.017, 4.397, -15.234], [-5.46, 2.525, -14.274], [-5.361, -1.356, -14.231], [-2.664, 2.385, -14.148], [-7.794, 2.433, -14.088], [-2.96, 6.225, -14.118], [-0.321, 2.476, -14.053], [-0.218, 6.255, -14.046], [-7.829, -1.296, -13.767], [-9.141, 2.396, -12.27], [-3.982, 2.221, -12.187], [-5.834, 4.34, -12.176], [-1.868, 6.246, -12.053], [-0.016, 0.815, -11.959], [-9.599, -0.256, -11.952], [-1.568, 3.564, -11.776], [-4.755, -0.394, -11.802], [-6.482, 3.77, -9.54], [-8.654, -0.024, -9.391], [-10.821, -3.678, -9.296], [-4.406, -0.052, -9.193], [-2.106, 3.749, -9.155], [-10.762, -1.223, -8.351], [-6.568, -1.371, -8.402], [-8.653, 2.513, -8.502], [-2.12, 6.316, -8.44], [-4.376, 2.529, -8.458], [-10.865, -1.255, -5.757], [-6.519, -1.255, -5.757], [-8.692, 2.509, -5.757], [-2.173, 6.273, -5.757], [-4.346, 2.509, -5.757], [-8.692, 0.0, -4.877], [-4.346, 0.0, -4.877], [-6.519, 3.764, -4.877], [0.0, 0.0, -4.877], [-2.173, 3.764, -4.877], [-8.692, 0.0, -2.212], [-4.346, 0.0, -2.212], [-6.519, 3.764, -2.212], [0.0, 0.0, -2.212], [-2.173, 3.764, -2.212], [-10.865, -1.255, -1.332], [-6.519, -1.255, -1.332], [-8.692, 2.509, -1.332], [-2.173, 6.273, -1.332], [-4.346, 2.509, -1.332], [-10.865, -1.255, 1.332], [-6.519, -1.255, 1.332], [-8.692, 2.509, 1.332], [-2.173, 6.273, 1.332], [-4.346, 2.509, 1.332], [-8.692, 0.0, 2.212], [-4.346, 0.0, 2.212], [-6.519, 3.764, 2.212], [0.0, 0.0, 2.212], [-2.173, 3.764, 2.212], [-8.692, 0.0, 4.877], [-4.346, 0.0, 4.877], [-6.519, 3.764, 4.877], [0.0, 0.0, 4.877], [-2.173, 3.764, 4.877], [-10.865, -1.255, 5.757], [-6.519, -1.255, 5.757], [-8.692, 2.509, 5.757], [-2.173, 6.273, 5.757], [-4.346, 2.509, 5.757], [-10.903, -1.29, 8.413], [-6.501, -1.182, 8.449], [-8.755, 2.522, 8.411], [-2.167, 6.327, 8.425], [-4.394, 2.442, 8.408], [-2.224, 3.784, 9.092], [-6.539, 3.793, 9.11], [-8.764, 0.002, 9.23], [-10.892, 3.755, 9.425], [-4.35, -0.018, 9.507], [-2.561, 3.789, 11.736], [-6.746, 3.78, 11.788], [-9.967, -2.965, 11.902], [-8.414, 0.127, 11.884], [-3.16, 0.032, 11.915], [-4.637, 3.803, 12.982], [-7.854, -1.916, 13.078], [-7.722, 1.986, 13.184], [-2.416, 5.643, 13.246], [-2.462, 1.946, 13.289], [-0.213, 1.936, 13.695], [-0.219, 5.623, 13.792], [-5.629, -1.817, 13.806], [-5.537, 1.864, 13.829], [-9.571, 0.045, 14.075], [-4.166, -0.003, 14.174], [-9.62, 3.669, 14.18], [-6.829, -0.007, 14.951], [-6.738, 3.801, 14.986], [-1.376, 0.027, 15.016], [-1.37, 3.78, 15.043], [-8.186, -1.878, 15.607], [-8.166, 1.905, 15.644], [-2.762, 5.643, 15.657], [-2.784, 1.91, 15.673], [-10.514, -1.851, 16.008], [-5.113, 5.714, 16.089], [-5.141, 1.836, 16.11], [-10.535, 1.882, 16.078], [-8.736, 3.784, 16.997], [-3.314, 0.009, 17.051], [-8.706, 0.008, 17.033], [-3.346, 3.771, 17.033], [-0.282, 0.026, 17.326], [-5.746, -0.0, 17.43], [-0.251, 3.76, 17.36], [-5.738, 3.784, 17.352], [-7.078, -1.897, 18.088], [-1.635, 1.9, 18.037], [-7.082, 1.918, 18.086], [-1.64, 5.642, 18.036], [-9.766, -1.887, 18.798], [-4.373, 1.893, 18.822], [-9.763, 1.905, 18.815], [-4.38, 5.65, 18.814], [-8.413, 3.772, 19.51], [-2.997, 0.008, 19.456], [-8.458, 0.011, 19.523], [-2.998, 3.773, 19.429], [-0.616, 0.009, 19.772], [-6.083, 0.009, 19.839], [-0.582, 3.77, 19.785], [-6.055, 3.77, 19.859], [-7.837, -1.858, 20.905], [-2.41, 1.921, 20.781], [-7.818, 1.876, 20.901], [-2.389, 5.628, 20.765], [0.012, 1.889, 21.114], [-5.466, 1.89, 21.204], [0.001, 5.653, 21.141], [-5.484, -1.869, 21.198]]}}, {"contact_face": "(101)", "contact_strains_percent": [-4.0, -5.1], "area_angstrom2": 65.4, "formula": "Cd27Rh47Se32Si23", "electron_barrier_eV": -0.13, "hole_barrier_eV": 1.54, "interface_energy_J_per_m2": 1.09, "rough_electron_barrier_at_the_opposite_face_eV": 0.54, "k_mesh": [4, 4, 1], "largest_force_eV_per_angstrom": 0.106, "relaxation_settled": true, "thickest_mixed_layer_angstrom": 0.0, "contact_atoms": 70, "contact_atoms_over_3.6_angstrom_from_the_semiconductors": 49, "structure_from_the_learned_potential": {"lattice_angstrom": [[0.0, 7.528, 0.0], [-8.692, 0.0, 0.0], [-2.67, -0.075, 39.775]], "species": ["Si", "Si", "Si", "Si", "Rh", "Rh", "Rh", "Rh", "Rh", "Si", "Si", "Rh", "Rh", "Rh", "Rh", "Se", "Se", "Cd", "Se", "Cd", "Se", "Cd", "Se", "Se", "Se", "Se", "Cd", "Cd", "Cd", "Cd", "Se", "Se", "Se", "Se", "Cd", "Cd", "Cd", "Cd", "Se", "Se", "Se", "Se", "Cd", "Cd", "Cd", "Cd", "Se", "Se", "Se", "Se", "Cd", "Cd", "Cd", "Cd", "Se", "Se", "Se", "Se", "Cd", "Cd", "Cd", "Cd", "Se", "Se", "Se", "Se", "Cd", "Cd", "Cd", "Cd", "Se", "Se", "Se", "Se", "Si", "Rh", "Rh", "Rh", "Rh", "Rh", "Rh", "Si", "Si", "Rh", "Si", "Rh", "Si", "Rh", "Rh", "Rh", "Rh", "Si", "Si", "Rh", "Rh", "Rh", "Rh", "Si", "Si", "Rh", "Rh", "Rh", "Rh", "Rh", "Rh", "Si", "Si", "Si", "Si", "Rh", "Rh", "Rh", "Rh", "Rh", "Rh", "Si", "Si", "Rh", "Rh", "Rh", "Rh", "Si", "Si", "Rh", "Rh", "Rh", "Rh", "Rh", "Rh"], "cartesian_positions_angstrom": [[-0.943, 2.574, -16.604], [-0.953, 6.356, -16.557], [-6.584, 0.737, -15.375], [-6.523, 4.415, -15.352], [-4.818, 6.329, -15.384], [-4.844, 2.551, -15.366], [-0.209, 4.505, -15.226], [-0.21, 0.703, -15.138], [-2.115, 2.636, -14.502], [-3.542, 4.469, -14.501], [-3.456, 0.728, -14.462], [-2.168, 6.33, -14.365], [-7.236, 6.295, -13.995], [-5.402, 0.644, -13.34], [-5.421, 4.384, -13.247], [-0.463, 5.35, -12.935], [-0.76, 1.544, -12.769], [-2.776, 3.641, -11.929], [-6.054, 6.315, -11.913], [-3.034, 7.406, -11.798], [-5.263, 2.43, -11.795], [-7.78, 3.26, -11.484], [-2.234, 3.798, -9.378], [-4.073, 7.524, -9.309], [-8.615, 0.022, -9.535], [-6.757, 3.846, -9.05], [-6.483, 6.443, -8.456], [-8.864, 2.33, -8.361], [-1.897, 6.295, -8.368], [-4.458, 2.545, -8.471], [-6.519, 6.273, -5.757], [-8.692, 2.509, -5.757], [-2.173, 6.273, -5.757], [-4.346, 2.509, -5.757], [-4.346, 0.0, -4.877], [-6.519, 3.764, -4.877], [0.0, 0.0, -4.877], [-2.173, 3.764, -4.877], [-4.346, 0.0, -2.212], [-6.519, 3.764, -2.212], [0.0, 0.0, -2.212], [-2.173, 3.764, -2.212], [-6.519, 6.273, -1.332], [-8.692, 2.509, -1.332], [-2.173, 6.273, -1.332], [-4.346, 2.509, -1.332], [-6.519, 6.273, 1.332], [-8.692, 2.509, 1.332], [-2.173, 6.273, 1.332], [-4.346, 2.509, 1.332], [-4.346, 0.0, 2.212], [-6.519, 3.764, 2.212], [0.0, 0.0, 2.212], [-2.173, 3.764, 2.212], [-4.346, 0.0, 4.877], [-6.519, 3.764, 4.877], [0.0, 0.0, 4.877], [-2.173, 3.764, 4.877], [-6.519, 6.273, 5.757], [-8.692, 2.509, 5.757], [-2.173, 6.273, 5.757], [-4.346, 2.509, 5.757], [-6.506, 6.153, 8.417], [-8.528, 2.601, 8.413], [-2.164, 6.26, 8.486], [-4.45, 2.48, 8.453], [-8.624, 0.051, 8.999], [-2.146, 3.653, 9.017], [-4.406, 7.473, 9.246], [-6.398, 3.81, 9.813], [-8.516, 4.409, 11.644], [-3.004, 2.512, 11.64], [-8.353, 0.576, 11.656], [-4.644, 6.304, 12.018], [-5.213, 2.517, 12.533], [-6.279, 4.516, 12.558], [-6.244, 0.492, 12.754], [-8.501, 6.257, 13.263], [-8.287, 2.519, 13.273], [-3.61, 4.434, 13.539], [-3.583, 0.566, 13.572], [-2.025, 6.259, 13.631], [-1.847, 2.486, 13.689], [-5.741, 2.521, 14.793], [-7.468, 4.392, 14.823], [-5.822, 6.199, 14.82], [-7.453, 0.583, 14.86], [-1.128, 0.599, 14.971], [-1.141, 4.388, 14.958], [-3.093, 2.495, 15.623], [-3.147, 6.262, 15.643], [-4.454, 0.633, 15.828], [-4.44, 4.36, 15.842], [-8.186, 2.493, 16.216], [-8.197, 6.247, 16.233], [-6.393, 0.596, 16.962], [-6.397, 4.378, 16.961], [-1.466, 2.493, 17.34], [-1.483, 6.262, 17.337], [-2.843, 0.614, 17.59], [-2.835, 4.378, 17.592], [-4.743, 2.493, 18.197], [-4.737, 6.257, 18.218], [-0.162, 0.613, 18.352], [-0.159, 4.373, 18.351], [-7.087, 2.488, 18.342], [-7.083, 6.255, 18.348], [-4.029, 0.614, 19.655], [-4.04, 4.37, 19.644], [-2.284, 2.494, 19.611], [-2.284, 6.259, 19.618], [-6.379, 0.607, 19.826], [-6.383, 4.382, 19.824], [-8.306, 2.495, 20.367], [-8.321, 6.262, 20.366], [-0.972, 0.619, 20.615], [-0.962, 4.373, 20.615], [-4.707, 2.487, 21.064], [-4.687, 6.251, 21.069], [-2.905, 0.622, 21.782], [-2.903, 4.376, 21.756], [-6.71, 2.495, 22.101], [-6.708, 6.268, 22.067], [-8.065, 0.618, 22.344], [-8.056, 4.38, 22.345], [-1.268, 2.523, 23.054], [-1.27, 6.275, 22.988], [-5.382, 0.578, 23.129], [-5.378, 4.375, 23.111]]}, "structure_relaxed_in_r2scan": {"lattice_angstrom": [[0.0, 7.528, 0.0], [-8.692, 0.0, 0.0], [-2.7, -0.072, 39.835]], "species": ["Si", "Si", "Si", "Si", "Rh", "Rh", "Rh", "Rh", "Rh", "Si", "Si", "Rh", "Rh", "Rh", "Rh", "Se", "Se", "Cd", "Se", "Cd", "Se", "Cd", "Se", "Se", "Se", "Se", "Cd", "Cd", "Cd", "Cd", "Se", "Se", "Se", "Se", "Cd", "Cd", "Cd", "Cd", "Se", "Se", "Se", "Se", "Cd", "Cd", "Cd", "Cd", "Se", "Se", "Se", "Se", "Cd", "Cd", "Cd", "Cd", "Se", "Se", "Se", "Se", "Cd", "Cd", "Cd", "Cd", "Se", "Se", "Se", "Se", "Cd", "Cd", "Cd", "Cd", "Se", "Se", "Se", "Se", "Si", "Rh", "Rh", "Rh", "Rh", "Rh", "Rh", "Si", "Si", "Rh", "Si", "Rh", "Si", "Rh", "Rh", "Rh", "Rh", "Si", "Si", "Rh", "Rh", "Rh", "Rh", "Si", "Si", "Rh", "Rh", "Rh", "Rh", "Rh", "Rh", "Si", "Si", "Si", "Si", "Rh", "Rh", "Rh", "Rh", "Rh", "Rh", "Si", "Si", "Rh", "Rh", "Rh", "Rh", "Si", "Si", "Rh", "Rh", "Rh", "Rh", "Rh", "Rh"], "cartesian_positions_angstrom": [[-0.952, 2.58, -16.642], [-0.958, 6.352, -16.602], [-6.577, 0.761, -15.359], [-6.534, 4.411, -15.352], [-4.813, 6.328, -15.4], [-4.853, 2.569, -15.403], [-0.207, 4.499, -15.258], [-0.214, 0.698, -15.205], [-2.1, 2.64, -14.527], [-3.532, 4.472, -14.515], [-3.471, 0.754, -14.505], [-2.165, 6.352, -14.408], [-7.23, 6.315, -14.017], [-5.382, 0.657, -13.324], [-5.414, 4.398, -13.264], [-0.498, 5.38, -12.957], [-0.784, 1.547, -12.762], [-2.683, 3.579, -11.937], [-6.065, 6.314, -11.915], [-3.058, 7.354, -11.819], [-5.18, 2.456, -11.798], [-7.77, 3.24, -11.529], [-2.257, 3.805, -9.335], [-4.085, 7.514, -9.277], [-8.613, 0.03, -9.507], [-6.776, 3.829, -9.072], [-6.475, 6.432, -8.472], [-8.895, 2.347, -8.364], [-1.9, 6.299, -8.371], [-4.482, 2.538, -8.484], [-6.519, 6.273, -5.757], [-8.692, 2.509, -5.757], [-2.173, 6.273, -5.757], [-4.346, 2.509, -5.757], [-4.346, 0.0, -4.877], [-6.519, 3.764, -4.877], [0.0, 0.0, -4.877], [-2.173, 3.764, -4.877], [-4.346, 0.0, -2.212], [-6.519, 3.764, -2.212], [0.0, 0.0, -2.212], [-2.173, 3.764, -2.212], [-6.519, 6.273, -1.332], [-8.692, 2.509, -1.332], [-2.173, 6.273, -1.332], [-4.346, 2.509, -1.332], [-6.519, 6.273, 1.332], [-8.692, 2.509, 1.332], [-2.173, 6.273, 1.332], [-4.346, 2.509, 1.332], [-4.346, 0.0, 2.212], [-6.519, 3.764, 2.212], [0.0, 0.0, 2.212], [-2.173, 3.764, 2.212], [-4.346, 0.0, 4.877], [-6.519, 3.764, 4.877], [0.0, 0.0, 4.877], [-2.173, 3.764, 4.877], [-6.519, 6.273, 5.757], [-8.692, 2.509, 5.757], [-2.173, 6.273, 5.757], [-4.346, 2.509, 5.757], [-6.496, 6.154, 8.404], [-8.512, 2.592, 8.402], [-2.176, 6.252, 8.474], [-4.432, 2.476, 8.421], [-8.625, 0.032, 9.018], [-2.118, 3.651, 9.046], [-4.409, 7.482, 9.283], [-6.348, 3.81, 9.826], [-8.476, 4.415, 11.647], [-2.953, 2.482, 11.562], [-8.319, 0.58, 11.664], [-4.626, 6.328, 11.971], [-5.178, 2.542, 12.501], [-6.231, 4.542, 12.538], [-6.191, 0.524, 12.739], [-8.493, 6.254, 13.281], [-8.278, 2.535, 13.269], [-3.566, 4.404, 13.529], [-3.535, 0.564, 13.562], [-2.015, 6.25, 13.609], [-1.84, 2.491, 13.658], [-5.753, 2.536, 14.776], [-7.453, 4.395, 14.811], [-5.816, 6.218, 14.803], [-7.435, 0.593, 14.841], [-1.134, 0.609, 15.001], [-1.152, 4.384, 14.995], [-3.11, 2.488, 15.586], [-3.136, 6.254, 15.618], [-4.459, 0.623, 15.786], [-4.435, 4.363, 15.806], [-8.176, 2.497, 16.177], [-8.176, 6.252, 16.202], [-6.365, 0.594, 16.988], [-6.363, 4.384, 16.986], [-1.462, 2.486, 17.319], [-1.467, 6.26, 17.331], [-2.841, 0.604, 17.58], [-2.818, 4.372, 17.589], [-4.722, 2.493, 18.209], [-4.723, 6.25, 18.223], [-0.153, 0.618, 18.356], [-0.132, 4.377, 18.351], [-7.103, 2.489, 18.325], [-7.102, 6.258, 18.35], [-4.042, 0.612, 19.673], [-4.043, 4.371, 19.663], [-2.32, 2.484, 19.602], [-2.325, 6.26, 19.617], [-6.434, 0.607, 19.831], [-6.432, 4.373, 19.825], [-8.344, 2.497, 20.361], [-8.352, 6.26, 20.374], [-0.996, 0.615, 20.621], [-0.993, 4.368, 20.613], [-4.748, 2.488, 21.03], [-4.75, 6.248, 21.035], [-2.918, 0.623, 21.823], [-2.915, 4.402, 21.81], [-6.737, 2.496, 22.117], [-6.746, 6.272, 22.116], [-8.099, 0.627, 22.386], [-8.084, 4.381, 22.378], [-1.276, 2.529, 23.084], [-1.264, 6.287, 23.055], [-5.41, 0.579, 23.149], [-5.404, 4.379, 23.141]]}}], "notes_on_the_results": {"notes": ["in cells 1 and 2 the two interfaces together are rich in the semiconductor's anions, as the search could choose among a face's endings and add atoms; a real contact with fewer to draw on could have another barrier", "the chemical potentials given are in the middle of the range that the two crystals allow; the search could add or remove atoms at those, as if from a reservoir, and the interface energy includes what that gained; had the two crystals been their only source, with pure elements left over, the same cells would give about 1.6 J/m², or less if those elements reacted in turn", "at electron barriers under 0.16 eV the Fermi level is inside r²SCAN's own conduction band, whose electrons may hold the barrier up", "the calculated gap is 0.2 to 0.4 eV narrower than the measured one"]}, "run_times": ["structure search with the learned potential PET-MAD, 2 runs (129 to 153 atoms): 1,002 to 1,010 s each on 16 vCPUs (AMD EPYC).", "r²SCAN relaxation in our DFT code, 2 runs (129 to 153 atoms): 257 to 613 s each on 16 vCPUs (AMD EPYC, Intel Xeon).", "r²SCAN single point in our DFT code (153 atoms): 489 s on 60 vCPUs (AMD EPYC).", "r²SCAN single point in our DFT code (129 atoms): 282 s on 16 vCPUs (AMD EPYC)."]}